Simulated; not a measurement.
{"formula": "ZrCo2B2", "space_group": "I4/mmm", "property": "Bader charges", "method": {"name": "r²SCAN, with Bader's analysis of the density", "program": "our DFT code", "known_error": "In our tests on over 100 crystals, our DFT code's and VASP's mean charges of an element differed by 0.01 e in the median, and by about 0.3 e at most, in perchlorates, where our DFT code's match a calculation with all the electrons."}, "notes": ["A Bader charge is not an oxidation state: in a salt it's usually smaller, and in an alloy it also counts how the atoms share the space.", "Our own script averages the atoms' charges, and gives any maximum of the density on a bond between two like atoms of a non-metal or metalloid to those atoms.", "Electrons between the atoms, as in an electride, count as an atom's unless the density has a maximum there.", "The remaining notes are on the crystal's structure and ground state.", "r²SCAN puts the magnetic metals Cr, Fe and Co too low in energy beside many of their compounds, so one that has been made can seem unstable, most of all where that element is among its competing phases."], "values": {"mean_charges_e": {"Zr": 1.83, "Co": -0.25, "B": -0.66}, "mean_basin_volumes_Å3": {"Zr": 11.7, "Co": 10.5, "B": 9.1}}, "structure": {"cell": {"a": 3.461, "c": 8.522}, "sites": [["Zr", "2a", 0, 0, 0], ["Co", "4d", 0, 0.5, 0.25], ["B", "4e", 0, 0, 0.3801]], "relaxed_in": "r²SCAN", "starting_structure": "a calculated one, made by putting other elements into a structure from the Materials Project or the Crystallography Open Database and relaxing it with the learned potential PET-OMat"}, "ground_state": {"method": "r²SCAN", "program": "our DFT code", "energy_above_hull_meV_per_atom": 25, "magnetic_order": "none"}, "run_times": {"this_property": ["Our DFT code, r²SCAN single point with Bader charges (5 atoms, 1,600 k-points): 14 s on 4 vCPUs (AMD EPYC)."]}}